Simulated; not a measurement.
{"formula": "YbYAl6(BO3)8", "space_group": "R32", "property": "relaxed structure and formation energy", "method": {"name": "r²SCAN", "program": "dft", "known_error": "On oxides and halides in our tests, it missed measured formation enthalpies by 0.07 eV per atom and volumes by 1% on average. Its competing phases and elements may have used any of our builds. Put on one zero, their energies agreed within 0.13 meV per atom in nine of ten, but about one magnetic run in fifty ended in another state."}, "notes": ["A learned potential took the relaxation's first steps, and DFT finished it. No distortion of lower symmetry was looked for, except any that an order of spins or orbitals brings, so the crystal may be unstable against one.", "The values with spin–orbit coupling rest on a further run, with no atom moved and the spins started along c. All the others leave it out.", "The hull is built from a list of measured and predicted phases of these elements, in the same method. Most of those were relaxed by a learned potential and then loosely by DFT, which in a few left the potential's cell as it was.", "In our tests the cohesive energies of 22 transition metals missed by 0.4 eV per atom on average, and a compound carries its elements' errors in proportion.", "A label such as Al1 counts that element's sites, in the structure's order.", "Our list of phases has no other structure of this formula, so none was compared.", "r²SCAN binds trivalent Yb too weakly, by about 0.6 eV for each Yb atom beyond its usual error, and divalent YbCl₂ by 0.4, in our tests against measurement. It also puts Yb's filled 4f levels too high, which narrows the gap of a compound of divalent Yb or closes it.", "Beside the open 4f shell of trivalent Ce, Eu or Yb, the gap in r²SCAN usually opens at the 4f levels, and was 4 to 8 times too narrow in our tests on five oxides.", "r²SCAN can choose the wrong magnetic order, or give one to a crystal that really has none."], "caution": "Some of these results are doubtful; see the notes after them.", "structure": {"cell": {"a": 9.277, "c": 14.421}, "sites": [["Yb", "3a", 0, 0, 0], ["Y", "3b", 0, 0, 0.5], ["Al", "9d", 0.5556, 0, 0], ["Al", "9e", 0.5559, 0, 0.5], ["B", "6c", 0, 0, 0.2499], ["B", "18f", 0.0009, 0.4437, 0.7497], ["O", "18f", 0.0006, 0.5919, 0.2498], ["O", "18f", -0.0005, 0.851, 0.2501], ["O", "18f", 0.033, 0.218, 0.4061], ["O", "18f", 0.0331, 0.2152, 0.9066]], "relaxed_in": "r²SCAN", "before_relaxation": {"source": "a calculated one from the Alexandria database", "space_group": "R32", "cell": {"a": 9.361, "c": 14.659}, "sites": [["Yb", "3a", 0, 0, 0], ["Y", "3b", 0, 0, 0.5], ["Al", "9d", 0.5559, 0, 0], ["Al", "9e", 0.5553, 0, 0.5], ["B", "6c", 0, 0, 0.2499], ["B", "18f", 0.0003, 0.4431, 0.75], ["O", "18f", 0.0004, 0.5918, 0.2498], ["O", "18f", 0.0004, 0.8518, 0.25], ["O", "18f", 0.0327, 0.2163, 0.4056], ["O", "18f", 0.0332, 0.2185, 0.9054]]}}, "values": {"formation_energy_eV_per_atom": -3.049, "energy_above_hull_meV_per_atom": 0, "cohesive_energy_eV_per_atom": 6.68, "band_gap_eV": 0.46, "density_g_per_cm3": 4.14, "volume_Å3_per_atom": 8.96, "magnetic_order": "ferromagnetic", "kind_of_order_is_decided_in_this_method": false, "net_moment_μB_per_formula_unit": 1.0, "formation_energy_with_spin_orbit_eV_per_atom": -3.052, "band_gap_with_spin_orbit_eV": 0.52, "dimensions_of_bonding": 3, "is_polar": false, "nearest_neighbours_Å": {"B–O": 1.37, "Al–O": 1.86, "Yb–O": 2.3, "Y–O": 2.32}, "neighbours": {"Yb": "6 O at 2.30 Å [distorted YbO₆ trigonal prism; 6 more O at 3.06 Å]", "Y": "6 O at 2.32 Å [distorted YO₆ trigonal prism; 6 more O at 3.05 Å]", "Al1 and Al2": "6 O at 1.86 to 1.93 Å [AlO₆ octahedron, angles 78 to 99°]", "B1 and B2": "3 O at 1.37 to 1.38 Å", "O1 and O2": "1 B at 1.38 Å and 2 Al at 1.92 to 1.93 Å", "O3": "1 B at 1.37 Å, 1 Al at 1.86 Å (B–O–Al 134°) and 1 Y at 2.32 Å", "O4": "1 B at 1.37 Å, 1 Al at 1.87 Å (B–O–Al 133°) and 1 Yb at 2.30 Å"}, "shortest_distances_of_other_pairs_Å": {"Al–Al": 2.99, "Y–Al": 3.64, "Yb–Al": 3.64}, "lowest_mixture_of_other_formulas": [{"formula": "YAl3(BO3)4", "space_group": "R32", "share_of_atoms": 0.5, "formation_energy_eV_per_atom": -3.082, "structure_is_from": "the Materials Project"}, {"formula": "YbAl3(BO3)4", "space_group": "R32", "share_of_atoms": 0.5, "formation_energy_eV_per_atom": -3.016, "structure_is_from": "the Materials Project"}], "energy_above_that_mixture_meV_per_atom": 0}, "notes_on_the_results": {"notes": ["Through its 6 O, Yb shares corners with 6 Al and 6 B. Through its 6 O, Y shares corners with 6 Al and 6 B. Through its 6 O, Al1 shares edges with 2 Al, and corners with 2 Y and 6 B. Through its 6 O, Al2 shares edges with 2 Al, and corners with 2 Yb and 6 B. Through its 3 O, B1 shares corners with 6 Al. Through its 3 O, B2 shares corners with 1 Yb, 1 Y and 4 Al.", "The formation energy is relative to fcc Yb, hcp Y (ferromagnetic in r²SCAN, unlike the real metal; the moments lower that metal by about 40 meV per Y atom), fcc Al, α-rhombohedral B and O₂ molecules.", "The magnetic order is undecided, since the lowest states are too close to rank with confidence. The spins lie 7.2 Å or more apart and hardly couple, so they would be paramagnetic at all but the lowest temperatures.", "A distortion to a lower symmetry shifts atoms by up to 0.03 Å, which is averaged out in the structure that is given.", "Whether the band gap is direct is left open, since the calculated cell is nearly 2 copies of a smaller one, whose bands it folds together.", "Spin–orbit coupling changes the gap by at most a third, and on average narrows the direct gaps by under a third of the least one, so the bands are taken not to be inverted by it."]}, "run_times": {"relaxation_and_ground_state": ["The learned potential PET-MAD, first guess at the structure, which DFT may not use (40 atoms): 14 s on 4 vCPUs (AMD EPYC).", "r²SCAN single point (40 atoms, 32 k-points, spin-polarised): 2.1 min on 4 vCPUs (Intel Xeon).", "r²SCAN single point, 4 runs (spin-polarised): from 27 s (40 atoms, 50 k-points, light settings) to 2.8 min (40 atoms, 7×7×7 k-mesh) on 16 vCPUs (Intel Xeon), summing to 5.6 min.", "r²SCAN relaxation (40 atoms, 5×5×5 k-mesh, spin-polarised, 7 steps): 9.4 min on 16 vCPUs (Intel Xeon).", "r²SCAN single point (40 atoms, 50 k-points, light settings): 31 s on 4 vCPUs (Intel Xeon).", "r²SCAN single point, 15 runs (spin-polarised): from 16 s (40 atoms, 50 k-points, light settings) to 3.3 min (80 atoms, 64 k-points) on 16 vCPUs (Intel Xeon), summing to 18 min.", "r²SCAN relaxation, 2 runs (spin-polarised): 60 s (40 atoms, 50 k-points, 8 steps) and 2.9 min (80 atoms, 30 k-points, 5 steps) on 16 vCPUs (Intel Xeon).", "r²SCAN single point with band energies, 3 runs (40 atoms, spin-polarised): from 40 s (45 k-points, bands at 14 k-points) to 2.4 min (120 k-points, bands at 107 k-points) on 16 vCPUs (Intel Xeon), summing to 5.3 min.", "r²SCAN+SOC single point with band energies, 2 runs (40 atoms, 45 k-points): 2.7 min (with a search for the band edges over many further k-points) and 3.5 min (bands at 14 k-points) on 16 vCPUs (Intel Xeon).", "Together these used 13 vCPU-hours."]}}